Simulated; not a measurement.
{"step": "SiClCH3* → CH3* + SiCl*", "face": "Co(0001)", "about": "Part of a network of reactions for the thermal atomic layer deposition of Co on itself. The slab was cut from the crystal at rev-vdW-DF2's lattice (a = 2.478, c = 4.003 Å), and is 6.0 Å thick, with its lowest 50% of atoms held. It's a magnet in rev-vdW-DF2, with up to 1.7 μB on an atom, and the learned potentials that proposed its structures take no spin. In rev-vdW-DF2's tests of this slab with Cl, CO and an adatom, a finer k-mesh than the energies' moved an energy of adsorption by up to 0.02 eV (1.2%), a wider cell (where the site was the same) by 0.01 eV (0.7%), and more held layers by 0.02 eV (0.9%), where the percentages are of those energies' mean size. r²SCAN+rVV10 makes the clean slab a stronger magnet than rev-vdW-DF2 does (1.80 μB an atom against 1.67), and can stand apart on it: counted from CH₄ and H₂, it puts a C atom 0.67 eV higher, against at most 0.13 on the pure metals without spin.", "method": "Plane-wave PAW DFT in our DFT code. rev-vdW-DF2 made the structures and vibrations, from starts that learned potentials proposed, and r²SCAN+rVV10, optB88-vdW and RPBE are single points on those structures. optB88-vdW is close kin to rev-vdW-DF2, so their agreement shows little, and RPBE has no dispersion, so it binds large fragments too weakly. A star marks what is adsorbed. Each fragment is alone in its cell on a clean face, where a film that grows is crowded and rough. Energies are electronic, with no zero-point energy unless they say so. The slab is Co64, with its lowest 32 atoms held, in a cell of 0.85 nm² by 22.5 Å, with a dipole correction. Its k-mesh is 2×2 shifted for structures and 3×3 shifted for energies, which are extrapolated from a Gaussian smearing of 0.2 eV. Each energy had a search for lower electronic states. rev-vdW-DF2's also tested for a magnet, and the other methods have spin only where it found one. Wavenumbers are with the slab held still, so by the reduced mass the stretch of a bond to one of its atoms is too low, by up to about half where that atom is much the lighter. Reactants and products are each at their lowest found, and apart, from runs that aren't among those timed here. Atoms count as bonded within 1.22 times the sum of their covalent radii plus 0.1 Å, and hollows of different stacking aren't told apart.", "search": "The learned potential PET-MAD began 18 scans and 40 guesses with the bonds half made, and refined the lowest, which it also tried at 24 other places. Another learned potential climbed from 32 copies of the lowest tops. DFT tried 3 of the lowest paths, and a lower one may exist. Moves between sites and conformers are taken to be faster than the step. One calculator jumped between all these structures, which is the likely cause of any warning on its trajectory's energy.", "known_errors": ["Against 15 barriers of small molecules on Ru, Rh, Ir and NiAl, derived from measurements (three are those of functionals that match molecular beams, one of them RPBE), the mean absolute error was 0.41 eV (46% of the mean size) in rev-vdW-DF2, 0.50 (55%) in r²SCAN+rVV10, 0.35 (39%) in optB88-vdW and 0.16 (18%) in RPBE. On average rev-vdW-DF2 put the 7 from the gas 0.56 eV (77%) too low, the 5 splittings on the surface 0.29 eV (31%) too low and the 3 recombinations 0.28 eV (22%) too high. In rev-vdW-DF2, 29 differences between them of over 0.2 eV (0.87 on average) were 58% off, and 86% had the right sign. So rev-vdW-DF2 missed our pass mark (0.2 eV and 25%, with differences under 50% off and 85% right in sign). RPBE met it. Trends between faces are barely tested. No measured case had a halogen, a precursor or a large ligand, or was on Mo or a silicide.", "A random 162 steps were searched again on PET-MAD alone, about three times as hard and from another seed. In rev-vdW-DF2 its top was over 0.1 eV lower (about 14% of a typical barrier) in 24, and that much higher in 11. Only 10 of the lower ones were converged saddles that lead to the products, and those were at most 0.5 eV lower.", "As a test of the program alone, VASP made r²SCAN+rVV10 single points on the same structures for 1099 steps of smaller fragments without spin. Its barriers differed from our DFT code's by a mean 0.004 eV (0.6% of their mean size), and by at most 0.03."], "outcome": "The top is a saddle that was converged on DFT's forces, with a negative curvature along its mode. DFT relaxations from its two sides gave the structures before and after it. Those could stop at 0.05 eV/Å, so either may be a shelf and no true minimum.", "top_above_the_reactants_eV": {"rev-vdW-DF2": 0.83, "r²SCAN+rVV10": 1.01, "optB88-vdW": 0.88, "RPBE": 0.94, "range": "0.18 eV, 20% of their mean size (0.18 eV without RPBE)"}, "reaction_energy_eV": {"rev-vdW-DF2": 0.1, "r²SCAN+rVV10": 0.26, "optB88-vdW": 0.19, "RPBE": 0.28, "range": "0.18 eV, 87% of their mean size (0.16 eV without RPBE)", "signs": "agree"}, "rates": {"about": "By transition-state theory, at kT/h over the highest in free energy of the top and the two sides, with no tunnelling, diffusion or count of equivalent paths. Where two fragments meet, a constant is per site, and is to be multiplied by both coverages. The adsorbate's atoms vibrate harmonically on a rigid slab, with imaginary modes and those under 50 cm⁻¹ raised to that, which understates the entropy of what is loosely bound.", "°C": [200, 300, 400], "forward": {"rev-vdW-DF2_zero_point_change_to_the_top_eV": -0.04, "rev-vdW-DF2_prefactor_over_the_top_at_300_°C_per_s": "1.6e+12", "log10_rate_constant_per_s": {"rev-vdW-DF2": [3.8, 5.3, 6.3], "r²SCAN+rVV10": [1.9, 3.7, 5.0], "optB88-vdW": [3.3, 4.8, 6.0], "RPBE": [2.7, 4.3, 5.5], "range": [1.9, 1.6, 1.3], "range_without_RPBE": [1.9, 1.6, 1.3]}}, "backward": {"rev-vdW-DF2_zero_point_change_to_the_top_eV": 0.02, "rev-vdW-DF2_prefactor_over_the_top_at_300_°C_per_s": "6.2e+12", "log10_rate_constant_per_s": {"rev-vdW-DF2": [4.7, 6.1, 7.1], "r²SCAN+rVV10": [4.6, 6.0, 7.1], "optB88-vdW": [5.2, 6.6, 7.5], "RPBE": [5.5, 6.8, 7.7], "range": [0.9, 0.8, 0.6], "range_without_RPBE": [0.6, 0.6, 0.4]}}}, "in_rev-vdW-DF2": {"apart": {"SiClCH3*": "Si to 3 Co; Cl to 1 Co", "CH3*": "C to 3 Co", "SiCl*": "Si to 3 Co"}, "along_the_path": {"before": {"eV_against_the_top_on_the_structures_mesh": -0.82, "parting_C1–Si5_Å": 1.88, "bonded": "Si to 3 Co; Cl to 1 Co"}, "top": {"eV_against_the_top_on_the_structures_mesh": 0.0, "parting_C1–Si5_Å": 2.29, "bonded": "C to 1 Co; Si to 3 Co"}, "after": {"eV_against_the_top_on_the_structures_mesh": -0.67, "parting_C1–Si5_Å": 4.35, "bonded": "C to 3 Co; Si to 3 Co"}}, "at_the_top": {"bonds_to_the_slab_Å": {"C1–Co(s)": [2.15], "Si5–Co(s)": [2.21, 2.22, 2.23]}, "own_bonds_Å": {"C1–H2": 1.1, "C1–H3": 1.1, "C1–H4": 1.12, "C1–Si5": 2.29, "Si5–Cl6": 2.07}, "bader_charge_e": 0.14, "bader_charges_e": {"C1": -0.41, "H2": 0.03, "H3": 0.04, "H4": 0.0, "Si5": 1.2, "Cl6": -0.72}, "work_function_eV": {"clean": 5.21, "with_it": 4.98}, "d_band_centre_of_the_bonded_atoms_when_clean_eV": -1.39, "moment_of_the_cell_μB": {"clean": 106.89, "with_it": 105.11}, "largest_move_of_a_slab_atom_Å": 0.17, "wavenumbers_cm-1": "204i 49 91 103 172 192 203 253 358 559 615 706 1197 1347 1377 2705 2939 3010", "structure_Å": "C1 0.00 0.00 2.20; H2 0.84 -0.33 2.84; H3 -0.92 0.07 2.81; H4 0.26 1.06 1.95; Si5 -0.24 -2.21 1.67; Cl6 -0.42 -2.75 3.66; Co(s) -0.26 -0.59 0.16; Co(s) -1.57 -2.84 0.00; Co(s) 1.05 -2.85 0.00"}}, "run_times": ["a search for a fragment's poses with the learned potential PET-MAD (70 atoms): 638 s on 16 vCPUs (Intel Xeon).", "a search for a step's saddles with the learned potential PET-MAD (70 atoms): 1,922 s on 16 vCPUs (AMD EPYC).", "rev-vdW-DF2 search for a saddle and its ends in our DFT code, with the learned potential PET-MAD choosing the steps, 2 runs (70 atoms): 1,138 to 1,555 s each on 16 vCPUs (AMD EPYC, Intel Xeon).", "rev-vdW-DF2 relaxation of a slab in our DFT code (64 atoms): 82 s on 16 vCPUs (Intel Xeon).", "rev-vdW-DF2 single point on a slab in our DFT code, with a search for lower electronic states, 3 runs (64 to 70 atoms): 138 to 318 s each on 16 vCPUs (Intel Xeon).", "r²SCAN+rVV10 single point on a slab in our DFT code, with a search for lower electronic states, 2 runs (64 to 70 atoms): 241 to 591 s each on 16 vCPUs (AMD EPYC).", "optB88-vdW single point on a slab in our DFT code, with a search for lower electronic states, 2 runs (64 to 70 atoms): 277 to 291 s each on 16 vCPUs (Intel Xeon).", "RPBE single point on a slab in our DFT code, with a search for lower electronic states, 2 runs (64 to 70 atoms): 124 to 140 s each on 16 vCPUs (AMD EPYC, Intel Xeon).", "searches for saddles and their ends with a learned potential, and not DFT (70 atoms): 22 s on one shared H100.", "rev-vdW-DF2 force constants of an adsorbate by finite differences in our DFT code (70 atoms): 2,883 s on 16 vCPUs (Intel Xeon)."]}